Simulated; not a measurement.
{"film": "RhSi", "face": "MnP-type RhSi(011)", "precursor": "Rh(acac)3", "co_reactants": ["SiH3Cl"], "abbreviations": {"Hacac": "acetylacetone (enol), C5H8O2", "acac": "acetylacetonate, C5H7O2"}, "about": "A calculated cycle of thermal atomic layer deposition (ALD), in growth on one face of the film itself, so it says nothing of nucleation on another material. Its values are calculated, and use a measurement only where they say so. The precursor and the process may never have been tried, and volatility wasn't calculated. * marks an adsorbed species, (g) a gas and (s) a solid. Formulas show which atoms are joined, and no multiple bonds.", "caveat": "In rev-vdW-DF2's tests of this slab with Cl, CO and an adatom, a finer k-mesh than the energies' moved an energy of adsorption by up to 0.02 eV (1.2%), and more held layers by 0.05 eV (3.8%), where the percentages are of those energies' mean size. The film is taken to be this form of the crystal, though it may grow in another, or be amorphous.", "series": ["Thermal ALD on MnP-type RhSi(011) with SiH3Cl, in which the metal's precursor changes", "Thermal ALD on MnP-type RhSi(011) from Rh(acac)3, in which the co-reactant changes", "Thermal ALD from Rh(acac)3 and SiH3Cl, in which the film or its face changes"], "conditions": "Rh(acac)3 at 10 Pa for 2 s, then SiH3Cl at 100 Pa for 10 s, each followed by 5 s in vacuum.", "method": {"slab": "The slab was cut from the crystal at rev-vdW-DF2's lattice (a = 5.570, b = 3.107, c = 6.393 Å), and is 7.0 Å thick, with its lowest 50% of atoms held and Si outermost. In rev-vdW-DF2 it had the lowest surface energy of 38 endings of 9 low-index faces that aren't polar, each in its smallest cell, at chemical potentials midway between those of the film's equilibria with its two neighbouring solids.", "dft": "Plane-wave PAW DFT in our DFT code. Each adsorbed fragment and each step was calculated alone on a slab about 11 to 14 Å wide. Learned potentials proposed poses and paths, and rev-vdW-DF2 gave the structures and the adsorbates' harmonic vibrations. r²SCAN+rVV10, optB88-vdW and RPBE are single points on those. optB88-vdW is close kin to rev-vdW-DF2, so their agreement shows little. RPBE has no dispersion, and can leave a molecule unbound on those structures, which acts as a false barrier to its landing, so its kinetics means little for bulky precursors.", "network": "The steps were listed by rule: the loss of each ligand, the scissions of small fragments, chosen transfers of H and of ligands, and the ways to volatile products. A step outside that list may be faster. A metal complex or silane that any of our cycles doses is taken only in the pose in which it lands, even where a step makes it on the face. Some have a form that is lower by 0.2 to about 2 eV, so such a step can be far too slow. A larger ligand breaks down only by the one or two routes that a rough search with the learned potential PET-MAD found easiest, and takes H in one order. That choice matters: for one Ru precursor, adding other cycles' carbon fragments cut the growth 7 to 600 times, and the precursor's own deposition thousands of times.", "rates": "Harmonic transition-state theory, on the adsorbates' own modes less a saddle's lowest, with those under 50 cm⁻¹ raised to that, and ideal gases with their full entropy. There's no tunnelling, and equivalent paths count once. Diffusion and a molecule's landing in its adsorbed state are assumed to have no barrier. An atom joins or leaves a solid, with no barrier, as a bare adatom. On a flat face a lone one usually lies well above the solid, so the last ligand may leave more easily at a real step or island. A metal atom can also do so with one of the face's O, as at a kink, and in a further run with one halogen. Either can give etching, which may or may not be real. Where DFT's layers of a compound film's own elements, or of Al or Zn, gather into islands, atoms also pass straight between those and the solids, which can speed etching as well as growth, though a step's values are a lone adatom's. Other atoms first have to leave theirs.", "simulation": "Our own mean-field rate equations, with 15 sites a nm² and nothing fitted to measurements, ran from the clean face for up to 100 cycles. Residues can go on building up for thousands, so even a growth that isn't marked as still changing may later fall, or stop. By-products never return, one with a metal, Si or B but no C or H leaves no faster than its vapour pressure in that functional allows (where it isn't also a reactant, and the calculated solids and 100 Pa of O2 can make it up; RPBE's is often many powers of ten above the others', and can give false etching), and the face keeps its structure. In a cycle, residues stay on top and block the face, and a solid that their chemical potentials favour is only noted. The precursor was also run by itself, on the steps that all its cycles on this face share, and once more with its metal's carbides, nitrides, oxides and phosphides free to grow and one atomic layer of the film within reach. Any carbon of its own can also become graphite, with no barrier, in a third such run, and in no other. In those three its own O, and its N except on a nitride, are crowded as its other fragments are. No other solid has a surface of its own, so the model can miss the growth of an oxide that ends a real window. The cycles ended sooner only where they repeated exactly, or were very slow to integrate. Any others are marked as still changing if their deposit varied by over 5% plus 0.005 atoms a nm² in the last 30, unless they swing. A swing's mean can depend on the time steps. The metal and each calculated compound of the film's two elements can grow, with no barrier to nucleation or to mixing, though a bare metal atom reaches a compound only through its pure solid, and one atomic layer of the earlier film can react in each cycle, or in the whole of a reactant's run by itself. Many windows rest on that depth. Si or B that nothing takes up stays adsorbed, so its dose limits itself by assumption. Bare foreign adatoms that are under 1e-20 a site name no solid, unless the face also holds islands of them, or bare carbon chains. A gas whose solids weren't calculated is assumed to have another halide's vapour pressure: RhCl3 takes RhI3's. In rev-vdW-DF2 at 300 °C, 37 pairs of one metal's like chlorides, bromides and iodides, of which at least one was under 100 Pa, differed by a mean 0.8 powers of ten (6% of the free energy of vaporisation), and Mo's and Rh's fluorides by up to 4.", "crowding": "A fragment's binding weakens as in DFT's layers of it, or of one with the same two or more atoms other than H, and steeply beyond the densest, which a small cell can make too sharp for a large ligand. Any other, and NH3, is raised by the layer's spreading pressure times its van der Waals footprint, and if it's volatile by at most its binding. Any attraction in DFT's layers is left out, unless single atoms gather into islands. A gas with a calculated vapour pressure counts as volatile above 1e-4 Pa, a sharp switch that can itself start or stop the growth. Only this cycle's own layers lend their curves, so another cycle on this face may crowd the same fragment differently. A molecule that may lie on top of the layer takes almost no room, so one that evaporates slowly can pile up past a layer. A metal complex's saddle is raised as its reactants are, and any other by the mean of its two sides. There are no hydrogen bonds between unlike species, so NH3 and H2O are hindered too much. In 5678 of our rev-vdW-DF2 calculations of a fragment or a saddle in a layer of another, made after this rule was chosen, the mean rise was 0.52 eV, and 0.80 eV by this rule, whose mean error was 0.50 eV (77% of the rises' mean size). 40% of those layers were of O, CO, Cl or F, and 75% on pure metals. A full layer can jam, since a step's products need their whole size in it, which can give a false lack of growth. Growth can be very sensitive to those sizes: making one residue 7% smaller cut one cycle's a hundredfold, and giving fragments that differ only in H their own sizes, in place of one, moved some onsets by over 200 K, in several functionals alike. The model also assumes that H crowds only H, that bare metal atoms crowd only each other, that a co-reactant's own O, N, halogen, Si, B, Al or Zn species crowd only each other (but for O beside a halide or oxide precursor), and that all the rest crowd each other. In DFT's layers those groups do crowd each other. The assumption stands in for a real layer's defects and for reactions on top of it, so the groups' amounts can add up to more than a real face holds. One further run has a single group. Where a layer was calculated in two cells, and its lone fragment binds more strongly in the wider one than in the narrower, that gain is left out, as is any smaller repulsion."}, "checks_against_measurements": ["This model missed our pass mark against published processes (70% of each outcome right, and temperatures within 50 K, better than guessing their median and 75% in order). So did an earlier version, whose cases guided its changes. It ran at its own doses, on flat faces, and is fitted to no case, but wasn't built blind to any. Growth counted, self-limited or not, at any temperature that the paper tried, unless one foreign solid stayed favoured. The figures are rev-vdW-DF2's. Its new cases are too few for a pass. Of 6 processes that grew the metal, it grew it in 3, but all of those are just old cases with one more dose. In 6 that grew an oxide or a nitride, it grew no metal, but nothing else either. For 7 precursors, its temperatures of decomposition were a mean 219 K from the published ones (42% of the absolute temperature; +162 K with its sign), or 120 K (23%; +40 K) if their carbon can become graphite, against 85 K for guessing their median. Many of the published ones are only upper bounds, and one is disputed. On the old cases, which are no test of the changes, it grew the metal in 19 of the 24 that did (RPBE in 4, and rev-vdW-DF2 in 2 if every adsorbate crowds every other), and wrongly in 3 of the 11 that didn't. It was off by 78 K (16%; +58 K) in 18 lowest reported temperatures of growth, against 47 K for guessing, and by 267 K (50%; +255 K) in 8 of decomposition, or 126 K (24%; +37 K) with graphite, against 86 K. Temperatures outside 50 to 650 °C count as those ends, and without graphite 9 of the 15 precursors didn't decompose below 650 °C. Most of the processes that grew the metal burn the ligands of Ru, Rh or Ir, and none confirms the model's growth from a chloride, or of a silicide or an aluminide.", "Against the tabulated enthalpies of 26 whole reactions of 12 precursors (halides, carbonyls and RuO₄), for each molecule of precursor, the mean absolute error was 1.57 eV (47% of the mean size) in rev-vdW-DF2, 1.59 (47%) in r²SCAN+rVV10, 1.94 (57%) in optB88-vdW and 1.76 (52%) in RPBE. Every one was too far uphill in every method, so the methods' spread doesn't show this error. VASP repeated three of them in all but RPBE, and was a further 0.05 to 0.36 eV uphill (2% to 13% of the error). In rev-vdW-DF2, 93 differences between them of over 0.3 eV (5.1 on average) were 15% off, and 95% had the right sign. So rev-vdW-DF2 missed our pass mark (0.5 eV and 15%). For 3 that burn two precursors' ligands, the mean absolute error was 5.53 eV (8.9% of the mean size) in rev-vdW-DF2, 4.46 (7.1%) in r²SCAN+rVV10, 5.67 (9.1%) in optB88-vdW and 4.88 (7.8%) in RPBE. So rev-vdW-DF2 missed our pass mark (the same).", "Against 15 barriers of small molecules on Ru, Rh, Ir and NiAl, derived from measurements (three are those of functionals that match molecular beams, one of them RPBE), the mean absolute error was 0.41 eV (46% of the mean size) in rev-vdW-DF2, 0.50 (55%) in r²SCAN+rVV10, 0.35 (39%) in optB88-vdW and 0.16 (18%) in RPBE. On average rev-vdW-DF2 put the 7 from the gas 0.56 eV (77%) too low, the 5 splittings on the surface 0.29 eV (31%) too low and the 3 recombinations 0.28 eV (22%) too high. In rev-vdW-DF2, 29 differences between them of over 0.2 eV (0.87 on average) were 58% off, and 86% had the right sign. So rev-vdW-DF2 missed our pass mark (0.2 eV and 25%, with differences under 50% off and 85% right in sign). RPBE met it. Trends between faces are barely tested. No measured case had a halogen, a precursor or a large ligand, or was on Mo or a silicide.", "Against 9 binding energies of H, O and small molecules on Ru, Rh and Ir, derived from measurements, the mean absolute error was 0.33 eV (29% of the mean size) in rev-vdW-DF2, 0.49 (43%) in r²SCAN+rVV10, 0.33 (29%) in optB88-vdW and 0.29 (25%) in RPBE. In rev-vdW-DF2, all of them were too strong. RPBE's error is mostly that of NH₃ and two alkanes, which it binds too weakly or not at all. In rev-vdW-DF2, 7 differences between them of over 0.2 eV (0.61 on average) were 25% off, and 100% had the right sign. So rev-vdW-DF2 missed our pass mark (0.2 eV and 25%, with differences under 50% off and 85% right in sign). Trends between faces are barely tested. No measured case had a halogen, a precursor or a large ligand, or was on Mo or a compound."], "this_network": {"fragments": 82, "steps": {"with a saddle": 114, "with no saddle on their lowest proposed path": 2, "with an estimated top": 4, "dropped, since a fragment of theirs falls apart by itself": 1}, "layers": 17}, "how_steps_are_given": "Each functional's list is the reaction energy and the barrier (electronic, in eV), and log10 of the rate constant per second at 200, 300 and 400 °C. All are for the bare face, and count from reactants that lie apart, so crowding changes them. A rate is the constant times each reactant's coverage, and a landing's is for one site at its dose's pressure. The bonds and the prefactor are rev-vdW-DF2's, and the prefactor goes with the electronic barrier at 300 °C. The lists of fastest steps rank only scissions, chosen transfers and desorption, and not additions or most other reverse steps, which may be faster.", "cycle": {"simulation": "rev-vdW-DF2's at 350 °C", "outcome": "self-limited growth, with solid SiO2 favoured", "its last cycle's balance for each Rh atom, to two figures, without traces but with side reactions, which an endless supply of gas can make huge": "Rh(acac)3(g) + 2.7 SiH3Cl(g) → 0.33 Rh3Si4(s) + 2.9 CH3CCH(g) + 1.3 SiCl2(g) + 2 CH2CO(g) + 0.6 CO2(g) + 0.16 C2H2(g) + 1.4 CO(g) + 5.1 H2(g) + 1.4 H2O(g)", "route": "One closed route along that cycle's net flows, for one unit of Rh3Si4. Others run beside it, so its net reaction needn't be the balance.", "net": {"reaction": "3 Rh(acac)3(g) + 8 SiH3Cl(g) → Rh3Si4(s) + 9 CH3CCH(g) + 4 SiCl2(g) + 63/8 CH2CO(g) + 9/4 CO2(g) + 12 H2(g) + 45/8 H2O(g)", "electronic energy, and free energy at 200, 300 and 400 °C with each gas at 1 bar, in eV": {"rev-vdW-DF2": [27.84, 3.11, -1.48, -6.05], "r²SCAN+rVV10": [31.65, 6.92, 2.33, -2.24], "optB88-vdW": [28.77, 4.04, -0.55, -5.12], "RPBE": [21.71, -3.02, -7.61, -12.18]}, "agreement": "The functionals disagree on the sign at 300 °C, where they differ by up to 9.94 eV, or 332% of its mean size.", "by_other_methods": {"about": "Enthalpy at 298 K, partly from measurement. The gases and the solid's free atoms are in each method, in Gaussians, with rev-vdW-DF2's vibrations. The atoms condense by their elements' measured enthalpies of sublimation (CRC Handbook, 2000), and a compound forms from its elements in rev-vdW-DF2. It has no spin–orbit coupling, whose lowering of a heavy atom would put deposition further downhill. No rate or simulation uses it. Against the tabulated enthalpies of 12 reductions of gaseous halides and oxides by H₂, the mean absolute error was 0.46 eV (20% of the mean size) in ωB97M-V, 0.55 (23%) in ωB97M(2) and 0.35 (15%) in CCSD(T). So ωB97M-V missed our pass mark (0.5 eV and 15%). On the 26 reactions by which the slabs' methods were checked, the mean absolute error was 0.72 eV (21% of the mean size) in ωB97M-V, 0.85 (25%) in ωB97M(2) and 0.32 (9.4%) in CCSD(T). On the 3 that burn ligands, the mean absolute error was 1.68 eV (2.7% of the mean size) in ωB97M-V, 1.68 (2.7%) in ωB97M(2) and 0.32 (2.1%) in CCSD(T) (on the 1 that gave a value). No scored case had Rh or Ir.", "enthalpy_at_25_°C_eV": {"ωB97M-V": 23.35, "ωB97M(2)": 24.77}}}, "doses": [{"dose": "Rh(acac)3", "sum": "3 Rh(acac)3(g) + 4 Si* → Rh3Si4(s) + 9 CH3CCH(g) + 63/8 CH2CO(g) + 9/4 CO2(g) + 45/8 H2O(g)", "steps": [{"step": "Rh(acac)3(g) → Rh(acac)3*", "times": "3", "rev-vdW-DF2": [-1.7, 0.0, 3.6, 3.6, 3.5], "r²SCAN+rVV10": [-2.1, 0.0, 3.6, 3.6, 3.5], "optB88-vdW": [-1.85, 0.0, 3.6, 3.6, 3.5], "RPBE": [0.98, 0.98, -15.2, -13.3, -12.0]}, {"step": "Rh(acac)3* → Rh(acac)2* + acac*", "times": "3", "note": "Its top isn't a converged saddle, but is held where a learned potential's was.", "rev-vdW-DF2": [-3.26, 0.61, 7.5, 8.7, 9.5], "r²SCAN+rVV10": [-3.37, 0.57, 7.9, 9.0, 9.8], "optB88-vdW": [-3.25, 0.42, 9.6, 10.4, 10.9], "RPBE": [-2.66, 0.23, 11.6, 12.0, 12.3], "log10_prefactor": 14.1}, {"step": "Rh(acac)2* → Rh(acac)* + acac*", "times": "3", "rev-vdW-DF2": [-0.9, 0.46, 7.6, 8.4, 9.0], "r²SCAN+rVV10": [-0.89, 0.58, 6.3, 7.4, 8.2], "optB88-vdW": [-0.7, 0.43, 7.9, 8.7, 9.3], "RPBE": [-0.27, 0.34, 8.9, 9.5, 10.0], "bonds_at_the_saddle": "Rh–O 3.06 Å", "log10_prefactor": 12.5}, {"step": "Rh(acac)* → Rh* + acac*", "times": "3", "rev-vdW-DF2": [0.78, 1.26, 1.1, 3.3, 4.8], "r²SCAN+rVV10": [0.84, 1.35, 0.0, 2.4, 4.1], "optB88-vdW": [0.85, 1.23, 1.4, 3.5, 5.0], "RPBE": [0.99, 0.99, 1.6, 3.5, 4.9], "bonds_at_the_saddle": "Rh–C 4.51 Å", "log10_prefactor": 14.3}, {"step": "acac* → CH3C(O)CHC(CH2)O* + H*", "times": "9", "rev-vdW-DF2": [-0.22, 0.57, 9.1, 10.0, 10.5], "r²SCAN+rVV10": [-0.25, 0.61, 8.7, 9.6, 10.2], "optB88-vdW": [-0.34, 0.51, 9.7, 10.4, 10.9], "RPBE": [-0.31, 0.51, 9.7, 10.4, 10.9], "bonds_at_the_saddle": "C–H 1.71 Å", "log10_prefactor": 14.9}, {"step": "CH3C(O)CHC(CH2)O* → CH3C(CH)O* + CH2CO*", "times": "9", "rev-vdW-DF2": [0.45, 1.24, -0.1, 2.2, 3.7], "r²SCAN+rVV10": [0.34, 1.3, -0.7, 1.6, 3.3], "optB88-vdW": [0.6, 1.35, -1.3, 1.2, 2.9], "RPBE": [0.26, 1.23, 0.1, 2.3, 3.8], "bonds_at_the_saddle": "C–C 2.13 Å", "log10_prefactor": 13.1}, {"step": "CH3C(CH)O* → CH3C(C)O* + H*", "times": "9", "rev-vdW-DF2": [0.83, 1.4, -0.4, 2.0, 3.7], "r²SCAN+rVV10": [0.82, 1.44, -0.8, 1.7, 3.4], "optB88-vdW": [0.81, 1.46, -1.0, 1.5, 3.3], "RPBE": [0.82, 1.51, -1.5, 1.1, 2.9], "bonds_at_the_saddle": "C–H 1.64 Å", "log10_prefactor": 14.3}, {"step": "CH3C(C)O* → CH3CC* + O*", "times": "9", "rev-vdW-DF2": [0.67, 1.56, -2.3, 0.6, 2.6], "r²SCAN+rVV10": [0.71, 1.67, -3.4, -0.4, 1.8], "optB88-vdW": [0.61, 1.42, -0.8, 1.8, 3.6], "RPBE": [0.74, 1.46, -1.2, 1.5, 3.3], "bonds_at_the_saddle": "C–O 2.23 Å", "log10_prefactor": 14.3}, {"step": "CH2CO* → CO* + CH2*", "times": "9/8", "rev-vdW-DF2": [0.22, 0.93, 4.2, 5.9, 7.1], "r²SCAN+rVV10": [0.35, 1.11, 2.3, 4.4, 5.8], "optB88-vdW": [0.16, 0.85, 5.0, 6.6, 7.7], "RPBE": [0.16, 0.72, 6.4, 7.7, 8.7], "bonds_at_the_saddle": "C–C 1.77 Å", "log10_prefactor": 14.1}, {"step": "CH2CO* → CH2CO(g)", "times": "63/8", "rev-vdW-DF2": [1.69, 1.69, 1.0, 4.0, 6.1], "r²SCAN+rVV10": [1.94, 1.94, -1.6, 1.8, 4.2], "optB88-vdW": [1.63, 1.63, 1.7, 4.6, 6.6], "RPBE": [0.87, 0.87, 9.8, 11.2, 12.3], "log10_prefactor": 18.9}, {"step": "CH2* → CH* + H*", "times": "9/8", "rev-vdW-DF2": [0.77, 1.33, 0.3, 2.5, 4.1], "r²SCAN+rVV10": [0.74, 1.4, -0.5, 1.9, 3.6], "optB88-vdW": [0.81, 1.42, -0.8, 1.7, 3.4], "RPBE": [0.74, 1.43, -0.9, 1.6, 3.3], "bonds_at_the_saddle": "C–H 1.74 Å", "log10_prefactor": 14.2}, {"step": "CH* + O* → HCO*", "times": "9/8", "rev-vdW-DF2": [-0.71, 0.52, 7.2, 8.2, 8.9], "r²SCAN+rVV10": [-0.67, 0.58, 6.6, 7.7, 8.4], "optB88-vdW": [-0.69, 0.48, 7.7, 8.6, 9.2], "RPBE": [-0.7, 0.56, 6.8, 7.9, 8.6], "bonds_at_the_saddle": "C–O 2.31 Å", "log10_prefactor": 12.8}, {"step": "HCO* → CO* + H*", "times": "9/8", "rev-vdW-DF2": [-0.22, 0.78, 6.7, 7.9, 8.8], "r²SCAN+rVV10": [-0.19, 0.89, 5.5, 7.0, 8.0], "optB88-vdW": [-0.27, 0.79, 6.6, 7.9, 8.8], "RPBE": [-0.33, 0.69, 7.7, 8.8, 9.5], "bonds_at_the_saddle": "C–H 1.44 Å", "log10_prefactor": 14.8}, {"step": "CH3CC* + H* → CH3CCH*", "times": "9", "rev-vdW-DF2": [-0.6, 0.58, 7.1, 8.2, 8.9], "r²SCAN+rVV10": [-0.57, 0.63, 6.7, 7.8, 8.6], "optB88-vdW": [-0.63, 0.66, 6.3, 7.5, 8.3], "RPBE": [-0.59, 0.69, 6.0, 7.2, 8.1], "bonds_at_the_saddle": "C–H 1.60 Å", "log10_prefactor": 13.3}, {"step": "CH3CCH* → CH3CCH(g)", "times": "9", "rev-vdW-DF2": [2.09, 2.09, -3.6, 0.1, 2.7], "r²SCAN+rVV10": [2.29, 2.29, -5.8, -1.7, 1.2], "optB88-vdW": [2.06, 2.06, -3.3, 0.4, 2.9], "RPBE": [1.3, 1.3, 4.8, 7.1, 8.6], "log10_prefactor": 18.5}, {"step": "CO* + O* → CO2*", "times": "9/4", "rev-vdW-DF2": [-0.4, 0.24, 10.2, 10.6, 11.0], "r²SCAN+rVV10": [-0.52, 0.18, 10.8, 11.1, 11.4], "optB88-vdW": [-0.31, 0.25, 10.1, 10.6, 10.9], "RPBE": [-0.41, 0.2, 10.6, 11.0, 11.2], "bonds_at_the_saddle": "C–O 2.04 Å", "log10_prefactor": 12.7}, {"step": "CO2* → CO2(g)", "times": "9/4", "rev-vdW-DF2": [0.76, 0.76, 8.4, 9.7, 10.6], "r²SCAN+rVV10": [0.91, 0.91, 6.8, 8.4, 9.5], "optB88-vdW": [0.77, 0.77, 8.3, 9.6, 10.5], "RPBE": [0.08, 0.08, 13.0, 13.1, 13.1], "log10_prefactor": 16.4}, {"step": "H* + O* → OH*", "times": "45/8", "rev-vdW-DF2": [-1.08, 0.44, 9.0, 9.7, 10.2], "r²SCAN+rVV10": [-1.16, 0.5, 8.4, 9.2, 9.8], "optB88-vdW": [-1.0, 0.54, 7.9, 8.8, 9.5], "RPBE": [-1.16, 0.42, 9.2, 9.9, 10.4], "bonds_at_the_saddle": "O–H 1.62 Å", "log10_prefactor": 13.6}, {"step": "OH* + H* → H2O*", "times": "45/8", "rev-vdW-DF2": [0.85, 1.15, 1.0, 3.0, 4.5], "r²SCAN+rVV10": [0.95, 1.26, -0.2, 2.0, 3.6], "optB88-vdW": [0.98, 1.3, -0.6, 1.7, 3.3], "RPBE": [0.91, 1.28, -0.4, 1.9, 3.5], "bonds_at_the_saddle": "O–H 1.26 Å", "log10_prefactor": 13.1}, {"step": "H2O* → H2O(g)", "times": "45/8", "rev-vdW-DF2": [0.65, 0.65, 9.1, 10.1, 10.8], "r²SCAN+rVV10": [0.77, 0.77, 7.9, 9.1, 10.0], "optB88-vdW": [0.63, 0.63, 9.3, 10.3, 11.0], "RPBE": [0.27, 0.27, 13.0, 13.1, 13.1], "log10_prefactor": 15.9}, {"step": "Rh* → Rh(s)", "times": "3", "reaction_energy_eV": {"rev-vdW-DF2": -0.7, "r²SCAN+rVV10": -0.77, "optB88-vdW": -0.65, "RPBE": -0.54}}, {"step": "3/4 Rh(s) + Si* → 1/4 Rh3Si4(s)", "times": "4", "reaction_energy_eV": {"rev-vdW-DF2": -0.84, "r²SCAN+rVV10": -1.01, "optB88-vdW": -0.78, "RPBE": -0.84}}]}, {"dose": "SiH3Cl", "sum": "8 SiH3Cl(g) → 4 SiCl2(g) + 12 H2(g) + 4 Si*", "steps": [{"step": "SiH3Cl(g) → SiH3Cl*", "times": "8", "rev-vdW-DF2": [-0.61, 0.0, 5.0, 5.0, 4.9], "r²SCAN+rVV10": [-0.69, 0.0, 5.0, 5.0, 4.9], "optB88-vdW": [-0.55, 0.0, 5.0, 5.0, 4.9], "RPBE": [0.08, 0.08, 0.8, 1.1, 1.4]}, {"step": "SiH3Cl* → SiH2Cl* + H*", "times": "8", "rev-vdW-DF2": [-1.09, 0.18, 10.7, 11.1, 11.3], "r²SCAN+rVV10": [-1.2, 0.2, 10.5, 10.9, 11.1], "optB88-vdW": [-1.06, 0.13, 11.2, 11.5, 11.6], "RPBE": [-0.97, 0.17, 10.8, 11.1, 11.4], "bonds_at_the_saddle": "Si–H 1.59 Å", "log10_prefactor": 12.6}, {"step": "SiH2Cl* → SiHCl* + H*", "times": "8", "rev-vdW-DF2": [-0.07, 0.4, 9.8, 10.4, 10.9], "r²SCAN+rVV10": [-0.1, 0.44, 9.3, 10.0, 10.6], "optB88-vdW": [-0.13, 0.41, 9.6, 10.3, 10.8], "RPBE": [-0.14, 0.37, 10.1, 10.7, 11.2], "bonds_at_the_saddle": "Si–H 2.38 Å", "log10_prefactor": 13.9}, {"step": "SiHCl* → SiCl* + H*", "times": "8", "rev-vdW-DF2": [0.07, 8.4, 9.2, 9.8], "r²SCAN+rVV10": [0.09, 0.53, 8.0, 8.9, 9.5], "optB88-vdW": [0.06, 0.57, 7.6, 8.6, 9.3], "RPBE": [-0.14, 0.35, 9.9, 10.5, 10.9], "bonds_at_the_saddle": "Si–H 1.99 Å", "log10_prefactor": 13.5}, {"step": "SiCl* → Cl* + Si*", "times": "4", "rev-vdW-DF2": [-0.34, 0.39, 8.2, 8.9, 9.4], "r²SCAN+rVV10": [-0.35, 0.46, 7.4, 8.3, 8.9], "optB88-vdW": [-0.38, 0.4, 8.0, 8.7, 9.3], "RPBE": [-0.28, 7.1, 8.0, 8.6], "bonds_at_the_saddle": "Si–Cl 2.31 Å", "log10_prefactor": 12.3}, {"step": "SiCl* + Cl* → SiCl2*", "times": "4", "rev-vdW-DF2": [0.04, 0.33, 9.0, 9.6, 10.0], "r²SCAN+rVV10": [0.01, 0.33, 9.0, 9.6, 10.0], "optB88-vdW": [0.05, 0.35, 8.8, 9.4, 9.9], "RPBE": [0.3, 0.52, 6.9, 7.9, 8.6], "bonds_at_the_saddle": "Si–Cl 3.46 Å", "log10_prefactor": 12.5}, {"step": "SiCl2* → SiCl2(g)", "times": "4", "rev-vdW-DF2": [2.71, 2.71, -10.9, -6.1, -2.8], "r²SCAN+rVV10": [3.11, 3.11, -15.2, -9.6, -5.7], "optB88-vdW": [2.66, 2.66, -10.4, -5.7, -2.4], "RPBE": [1.89, 1.89, -2.3, 1.0, 3.3], "log10_prefactor": 17.7}, {"step": "2 H* → H2*", "times": "12", "note": "Its top is the highest of several saddles.", "rev-vdW-DF2": [0.52, 0.73, 6.4, 7.7, 8.5], "r²SCAN+rVV10": [0.69, 0.84, 5.3, 6.7, 7.7], "optB88-vdW": [0.55, 0.88, 4.9, 6.4, 7.5], "RPBE": [0.46, 0.84, 5.3, 6.7, 7.7], "bonds_at_the_saddle": "H–H 1.30 Å", "log10_prefactor": 14.1}, {"step": "H2* → H2(g)", "times": "12", "rev-vdW-DF2": [0.05, 0.05, 11.7, 11.7, 11.6], "r²SCAN+rVV10": [0.05, 0.05, 11.7, 11.7, 11.6], "optB88-vdW": [0.07, 0.07, 11.6, 11.5, 11.5], "RPBE": [-0.01, 0.0, 12.4, 12.3, 12.1], "log10_prefactor": 12.2}]}]}, "competing_reactions": {"fastest_steps_of_each_reactant_and_ligand": {"Rh(acac)3*": [{"step": "Rh(acac)3* → Rh(acac)2* + acac*", "values": "as above"}, {"step": "Rh(acac)3* → Rh(acac)3(g)", "rev-vdW-DF2": [1.7, 1.7, 3.3, 6.4, 8.6], "r²SCAN+rVV10": [2.1, 2.1, -1.0, 2.8, 5.5], "optB88-vdW": [1.85, 1.85, 1.7, 5.1, 7.5], "RPBE": [-0.98, 0.0, 13.0, 13.1, 13.1], "log10_prefactor": 21.4}, {"step": "Rh(acac)3* → Rh(CH3C(O)CHC(CH2)O)(acac)2* + H*", "rev-vdW-DF2": [-2.0, 0.82, 5.1, 6.4, 7.3], "r²SCAN+rVV10": [-2.13, 0.82, 5.1, 6.4, 7.3], "optB88-vdW": [-2.23, 0.86, 4.7, 6.1, 7.0], "RPBE": [-1.53, 1.0, 3.2, 4.8, 5.9], "bonds_at_the_saddle": "C–H 1.78 Å", "log10_prefactor": 13.6}], "SiH3Cl*": [{"step": "SiH3Cl* → SiH3* + Cl*", "rev-vdW-DF2": [-1.13, 0.0, 12.2, 12.2, 12.2], "r²SCAN+rVV10": [-1.23, 0.01, 12.1, 12.1, 12.1], "optB88-vdW": [-1.12, 0.01, 12.1, 12.1, 12.1], "RPBE": [-1.08, 0.04, 11.8, 11.9, 11.9], "bonds_at_the_saddle": "Si–Cl 2.14 Å", "log10_prefactor": 12.2}, {"step": "SiH3Cl* → SiH2Cl* + H*", "values": "as above"}, {"step": "SiH3Cl* → SiH3Cl(g)", "rev-vdW-DF2": [0.61, 0.61, 9.8, 10.8, 11.5], "r²SCAN+rVV10": [0.69, 0.69, 8.9, 10.1, 10.9], "optB88-vdW": [0.55, 0.55, 10.4, 11.3, 11.9], "RPBE": [-0.08, 0.0, 13.0, 13.1, 13.1], "log10_prefactor": 16.2}], "acac*": [{"step": "acac* → CH3C(O)CHC(CH2)O* + H*", "values": "as above"}]}, "the_precursor_alone": {"about": "One dose and purge of the precursor on the clean face at 400 °C, in rev-vdW-DF2's simulation.", "gases_given_off_less_taken_up_per_nm2": {"CH3CCH(g)": 10, "CH2CO(g)": 6.8, "H2(g)": 5.5, "CO(g)": 4.8, "Rh(acac)3(g)": -3.5, "H2O(g)": 1.9, "CO2(g)": 0.94}, "left_on_each_nm2": {"O*": 4.0, "OH*": 1.5, "CH3C(C)O*": 0.23, "CH3C(CH)O*": 0.067}, "one_of_its_routes": "3/2 RhSi(s) + Rh(acac)3(g) → 1/2 Rh5Si3(s) + 3 CH3CCH(g) + 3 CH2CO(g) + 3/2 H2(g) + 3 O*", "steps": [{"step": "Rh(acac)3(g) → Rh(acac)3*", "values": "as above"}, {"step": "Rh(acac)3* → Rh(acac)2* + acac*", "values": "as above"}, {"step": "Rh(acac)2* → Rh(acac)* + acac*", "values": "as above"}, {"step": "Rh(acac)* → Rh* + acac*", "values": "as above"}, {"step": "acac* → CH3C(O)CHC(CH2)O* + H*", "times": "3", "values": "as above"}, {"step": "CH3C(O)CHC(CH2)O* → CH3C(CH)O* + CH2CO*", "times": "3", "values": "as above"}, {"step": "CH3C(CH)O* → CH3C(C)O* + H*", "times": "3", "values": "as above"}, {"step": "CH3C(C)O* → CH3CC* + O*", "times": "3", "values": "as above"}, {"step": "CH3CC* + H* → CH3CCH*", "times": "3", "values": "as above"}, {"step": "CH3CCH* → CH3CCH(g)", "times": "3", "values": "as above"}, {"step": "CH2CO* → CH2CO(g)", "times": "3", "values": "as above"}, {"step": "2 H* → H2*", "times": "3/2", "values": "as above"}, {"step": "H2* → H2(g)", "times": "3/2", "values": "as above"}, {"step": "Rh* → Rh(s)", "values": "as above"}, {"step": "5/2 RhSi(s) → 1/2 Rh5Si3(s) + Si*", "times": "3/5", "reaction_energy_eV": {"rev-vdW-DF2": 0.69, "r²SCAN+rVV10": 0.85, "optB88-vdW": 0.67, "RPBE": 0.67}}, {"step": "3/4 Rh(s) + Si* → 1/4 Rh3Si4(s)", "times": "4/3", "values": "as above"}, {"step": "5/11 Rh3Si4(s) → 3/11 Rh5Si3(s) + Si*", "times": "11/15", "reaction_energy_eV": {"rev-vdW-DF2": 0.23, "r²SCAN+rVV10": 0.37, "optB88-vdW": 0.22, "RPBE": 0.23}}]}, "by_thermodynamics": {"about": "Each reactant's most favourable overall reaction by itself or with the film, whatever its rate, among the calculated solids and this network's gases, by rev-vdW-DF2's free energy at 300 °C.", "Rh(acac)3": {"reaction": "9 RhSi(s) + Rh(acac)3(g) → 2 Rh5Si3(s) + 3 SiO2(s) + 39/4 C(s) + 21/4 CH4(g)", "electronic energy, and free energy at 200, 300 and 400 °C with each gas at 1 bar, in eV": {"rev-vdW-DF2": [-16.01, -18.42, -18.85, -19.25], "r²SCAN+rVV10": [-17.09, -19.49, -19.93, -20.33], "optB88-vdW": [-16.74, -19.14, -19.58, -19.98], "RPBE": [-13.93, -16.34, -16.77, -17.17]}, "agreement": "The functionals agree on the sign at 300 °C, where they differ by up to 3.16 eV, or 17% of its mean size."}, "SiH3Cl": {"reaction": "9/4 RhSi(s) + SiH3Cl(g) → 3/4 Rh3Si4(s) + 1/4 SiCl4(g) + 3/2 H2(g)", "electronic energy, and free energy at 200, 300 and 400 °C with each gas at 1 bar, in eV": {"rev-vdW-DF2": [-0.23, -0.56, -0.61, -0.68], "r²SCAN+rVV10": [-0.24, -0.56, -0.62, -0.68], "optB88-vdW": [-0.14, -0.47, -0.52, -0.59], "RPBE": [-0.05, -0.38, -0.44, -0.5]}, "agreement": "The functionals agree on the sign at 300 °C, where they differ by up to 0.18 eV, or 33% of its mean size."}}, "decomposition_in_the_gas": {"method": "Single points in Gaussian bases in our DFT code, on PBE0-D3(BJ) structures, for the single steps that a search with the learned potential OrbMol-v2 found likeliest. Saddles have transition-state theory's rates, and bonds that break without one a ceiling, from rejoining at every collision. The rates are for 10 Pa of the vapour in 100 Pa of N2, and are forward ones alone, so less is lost where the products rejoin. Surfaces, chains and routes of several steps aren't counted, and can be far faster. Against 5 measured rates of silanes' and aluminium alkyls' eliminations at high pressure, the rates were off by a mean factor of 18.1 in ωB97M-V, 19.8 in PBE0-D3(BJ) and 86.0 in r²SCAN-D4. As free-energy barriers, in ωB97M-V, 8 differences between them of over 0.2 eV (0.68 on average) were 29% off, and 100% had the right sign. So ωB97M-V missed our pass mark (tenfold, with differences under 50% off and 85% right in sign). No transition metal's rate was checked, nor the slowing at low pressure. These rates aren't in the simulation.", "Rh(acac)3": {"fastest_at_400_°C": "Rh(acac)3 → Rh(acac)2 + acac", "log10 of a ceiling on the calculated channels' forward rate per second at 200, 300 and 400 °C": {"ωB97M-V": [-8.3, -3.0, 0.8], "PBE0-D3(BJ)": [-8.3, -2.9, 0.8], "r²SCAN-D4": [-11.1, -5.8, -1.7], "ωB97M(2)": [-11.8, -5.9, -1.7]}}, "SiH3Cl": {"fastest_at_400_°C": "SiH3Cl → SiHCl + H2", "log10 of the calculated channels' forward rate per second at 200, 300 and 400 °C": {"ωB97M-V": [-16.1, -11.2, -7.7], "PBE0-D3(BJ)": [-14.9, -10.2, -6.9], "r²SCAN-D4": [-14.4, -9.8, -6.6], "ωB97M(2)": [-17.2, -12.1, -8.5], "CCSD(T)": [-16.5, -11.5, -8.0]}}}}, "simulated_growth": {"about": "Simulated every 25 °C. Growth is the metal's atoms a nm² in the last cycle, and counts from 0.15. It's unlimited, as in chemical vapour deposition, if it's over 30 or if a dose of the precursor by itself still deposits over a quarter as much after 200 to 1,900 s of it, on the shared steps, which lack any traps or routes that this cycle's add. That deposit may then still be changing, by tenfold or more. What one reactant deposits otherwise is named at about that share, and etching is a net loss of the metal. Such rates assume an endless supply of gas. Self-limited growth needn't be saturated, since the cycle may clear the residues that stop a reactant by itself. A window is where growth is self-limited, the metal's share of the deposit is within 9 at.% of the film's, the precursor doesn't go on depositing with its residues, and no foreign solid is named. One is named only if it's favoured at the end of every dose (in unlimited growth, of the precursor's), among the elements and the incomplete set of compounds, nearly all binary, that were calculated. The face also has to hold over one atom a nm² of each of its foreign elements, even if only in whole ligands, so a solid may be favoured within a window too. Of several, the one that gains most for each of its atoms is named, though another may be more stable. Here the precursor by itself gets up to 2,900 s, which end in up to 600 doses of 2 s. Wherever growth passed those tests as self-limited, up to five cycles were also run with the precursor's dose 100 times as long, and likewise with that of any co-reactant with Al or Zn. The precursor's part of a deposit is its metal, and that co-reactant's is all the rest. Unless that part was then under 4.5 atoms a nm², or under 7.5 times the usual growth, whole runs followed with the dose 10 and 100 times as long, and one that swings gives its mean. A rise from one length to the next is steep if each usual dose's length adds over 0.15 atoms a nm², and over a quarter of the usual growth. Growth doesn't count as self-limited where that part passes 45 atoms a nm² (80 for the precursor on a metal, with a co-reactant of Si or B, or with one of Al or Zn where the precursor alone deposits under 0.15) with or after a steep rise, even if it then levels off. Where the hundredfold dose gave under 45, but over 13.5 and over 22.5 times the usual growth, a dose 1,000 times as long was run too, which counts only if its own rise is steep. All those runs start from the clean face, which a longer dose can poison sooner, so a rise can be missed. The amounts are given up to 400 °C, and not for the further runs. All four functionals put every checked deposition from a halide, a carbonyl or RuO4 too far uphill, by about half of its enthalpy's mean size, so a lack of growth, or etching, may be false even where they agree.", "doubt": "At 475 to 500 °C in rev-vdW-DF2 the deposit's ratio of Si to Rh is over an eighth off 1, so some or all of it is another silicide or the metal, though it counts as RhSi. Any metal from the precursor by itself grows at this compound face's rates, though it would soon cover the face, so such growth may be false. The precursor's carbon has no sink in the model's main runs, so any that stays shuts the face, and limits the growth by assumption. A lack of deposition by the precursor alone, or a window's upper end, is therefore no sign that it's stable. In the other limit, if its carbon can also become graphite with no barrier, which may be too easy, the precursor alone first goes on depositing at 375 °C in rev-vdW-DF2. Only bare C atoms and chains become graphite, so any other fragments can jam the face, and delay that by over 100 K. Growth counts as self-limited at 475 to 500 °C in rev-vdW-DF2, though it's unlimited at a lower temperature. Only thresholds tell the two apart, so it may still rise in step with the dose.", "rev-vdW-DF2": {"°C": [100, 150, 200, 250, 300, 350, 400], "Rh in a cycle": [0, 0, 0, 0, 0.13, 1.1, 2.9], "Si in a cycle": [0, 0, 0, 0, 0.17, 1.5, 3.9], "Rh from the precursor alone, with no sink for its carbon": [0, 0, 0, 0, 0, 0, 1.6], "Rh from the precursor alone, if its residues can form solids, and its carbon graphite, with no barrier": [0, 0, 0, 0, 0, 0, 1.8], "C left in broken ligands by its first dose": [8.4, 12, 12, 13, 14, 7.7, 0.96], "at_300_°C_where_the_cycles_give_no_growth": {"left_on_each_nm2": {"Si*": 15, "CH3C(CH)O*": 2.5, "OH*": 1.9, "O*": 0.56}, "most_limiting_step": "CH2CO* → CO* + CH2*, in the dose and purge of Rh(acac)3. Its barrier on the bare face is 0.93 eV. Made ten times faster both ways, it raises the growth a few cycles later from 0.13 to 0.32, the most of 25 tried that pile up no residue. Over the last 20 of 200 more cycles the mean growth is 0.32 with that haste, and 0.13 without."}}, "r²SCAN+rVV10": {"°C": [100, 150, 200, 250, 300, 350, 400], "Rh in a cycle": [0, 0, 0, 0, 0, 0.073, 0.71], "Si in a cycle": [0, 0, 0, 0, 0, 0.097, 0.94], "Rh from the precursor alone, with no sink for its carbon": [0, 0, 0, 0, 0, 0, 0], "Rh from the precursor alone, if its residues can form solids, and its carbon graphite, with no barrier": [0, 0, 0, 0, 0, 0, 0], "C left in broken ligands by its first dose": [8.5, 9.0, 12, 14, 15, 14, 8.5], "at_350_°C_where_the_cycles_give_no_growth": {"left_on_each_nm2": {"Si*": 15, "O*": 2.4, "CH3C(CH)O*": 1.9, "OH*": 1.1}, "most_limiting_step": "CH2CO* → CO* + CH2*, in the dose and purge of Rh(acac)3. Its barrier on the bare face is 1.11 eV. Made ten times faster both ways, it raises the growth a few cycles later from 0.073 to 0.24, the most of 26 tried that pile up no residue. Over the last 20 of 200 more cycles the mean growth is 0.23 with that haste, and 0.073 without."}}, "optB88-vdW": {"°C": [100, 150, 200, 250, 300, 350, 400], "Rh in a cycle": [0, 0, 0, 0.0068, 0.0077, 0.0096, 0.011], "Si in a cycle": [0, 0, 0, 0.0091, 0.01, 0.013, 0.015], "Rh from the precursor alone, with no sink for its carbon": [0, 0, 0, 0, 0, 0, 0], "Rh from the precursor alone, if its residues can form solids, and its carbon graphite, with no barrier": [0, 0, 0, 0, 0, 0, 0], "still_changing_in_the_last_cycle": "250 and 325 to 525 °C", "C left in broken ligands by its first dose": [8.7, 13, 13, 12, 8.5, 0.94, 0], "at_400_°C_where_the_cycles_give_no_growth": {"left_on_each_nm2": {"Si*": 16, "O*": 8.6, "OH*": 0.14}, "most_limiting_step": "None was confirmed. Making SiH3Cl* → SiH2Cl* + H* ten times faster both ways raises the growth a few cycles later from 0.01 to 0.05, the most of 27 tried that pile up no residue, but that gain fades. Over the last 20 of 200 more cycles the mean growth is 0.0047 with that haste, and 0.0028 without. No other step was followed so long."}}, "RPBE": {"°C": [100, 150, 200, 250, 300, 350, 400], "Rh in a cycle": [0, 0, 0, 0, 0, 0, 0], "Si in a cycle": [0, 0.0095, 0, 0, 0, 0, 0], "Rh from the precursor alone, with no sink for its carbon": [0, 0, 0, 0, 0, 0, 0], "Rh from the precursor alone, if its residues can form solids, and its carbon graphite, with no barrier": [0, 0, 0, 0, 0, 0, 0], "still_changing_in_the_last_cycle": "175 °C", "C left in broken ligands by its first dose": [0, 0, 0, 0, 0, 0, 0], "at_400_°C_where_the_cycles_give_no_growth": {"left_on_each_nm2": {"Si*": 15}}}, "rev-vdW-DF2, if every adsorbate crowds every other": {"50 to 100 °C": "no growth of RhSi", "125 to 150 °C": "no growth of RhSi, with solid C favoured", "175 to 350 °C": "no growth of RhSi, with solid SiO2 favoured", "375 °C": "no growth of RhSi, with solid SiC favoured", "400 to 650 °C": "no growth of RhSi"}, "rev-vdW-DF2, if a metal atom can join or leave the film with one halogen, as at a kink": {"50 °C": "no growth of RhSi", "75 to 200 °C": "no growth of RhSi, with solid C favoured", "225 to 300 °C": "no growth of RhSi, with solid SiO2 favoured", "325 to 375 °C": "self-limited growth, with solid SiO2 favoured", "400 to 450 °C": "unlimited growth, with solid SiO2 favoured", "475 to 500 °C": "self-limited growth; a dose converts or removes nearly all of the main solid within reach, so the amounts may depend on that assumed depth", "525 to 575 °C": "unlimited growth, with solid SiO2 favoured; a dose converts or removes nearly all of the main solid within reach, so the amounts may depend on that assumed depth", "600 to 650 °C": "unlimited growth, with solid SiO2 favoured"}}, "one_simulated_cycle": {"about": "Cycle 8 of rev-vdW-DF2's simulation at 350 °C, on each nm². Only the largest amounts are given.", "doses": [{"dose": "Rh(acac)3", "gases_given_off_less_taken_up": {"H2(g)": 2.4, "CH2CO(g)": 2.2, "CH3CCH(g)": 2.1, "CO(g)": 1.5, "Rh(acac)3(g)": -1.1, "H2O(g)": 0.73, "CO2(g)": 0.6}, "left_after_its_purge": {"Si*": 14, "OH*": 1.8, "O*": 1.7, "CH3C(CH)O*": 1.2, "CH3C(C)O*": 0.83}, "change_in_solids": {"Rh3Si4(s)": 0.35, "RhSi(s)": 0.068}}, {"dose": "SiH3Cl", "gases_given_off_less_taken_up": {"H2(g)": 3.4, "SiH3Cl(g)": -3.0, "SiCl2(g)": 1.5, "CH3CCH(g)": 1.2, "H2O(g)": 0.86, "C2H2(g)": 0.084, "CO2(g)": 0.071}, "left_after_its_purge": {"Si*": 15, "OH*": 2.1, "O*": 1.6, "CH3C(CH)O*": 0.4, "CH3C(C)O*": 0.33}, "change_in_solids": {"RhSi(s)": -0.068, "Rh3Si4(s)": 0.023}}]}, "simulated_window_up_to_400_°C": {"rev-vdW-DF2": "none", "r²SCAN+rVV10": "none", "optB88-vdW": "none", "RPBE": "none", "agreement": "No functional has one.", "rev-vdW-DF2, if every adsorbate crowds every other": "none", "rev-vdW-DF2, if a metal atom can join or leave the film with one halogen, as at a kink": "none", "self-limited growth, without the window's other conditions": {"rev-vdW-DF2": "325 to 375 °C", "r²SCAN+rVV10": "375 to 400 °C", "optB88-vdW": "none", "RPBE": "none"}}}